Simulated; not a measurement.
{"formula": "C24H36F3NO2", "space_group": "P1", "property": "relaxed structure and formation energy", "method": {"name": "r²SCAN+rVV10", "program": "dft", "known_error": "On molecular and organic crystals with hydrogen in our tests, none with a Hubbard U, it put 14 formation energies 0.1 eV per atom below their measured enthalpies, and made volumes 5% too small, on average. Its competing phases and elements may have used any of our builds. Put on one zero, their energies agreed within 0.13 meV per atom in nine of ten, but about one magnetic run in fifty ended in another state."}, "notes": ["The hull is built from a list of measured and predicted phases of these elements, in the same method. Most of those were relaxed by a learned potential and then loosely by DFT, which in a few left the potential's cell as it was.", "The formation energy leaves out zero-point energy, which matters with so much hydrogen.", "The cohesive energy is relative to free atoms, and not to free molecules.", "An organic compound can lie far above the hull and still keep, since its bonds change only over high barriers.", "The groups are judged by their atoms' distances, and leave out bonds to metals.", "A label such as C1 counts that element's sites, in the structure's order.", "The formation energy is relative to graphite, H₂ molecules, O₂ molecules, N₂ molecules and F₂ molecules.", "Our list of phases has no other structure of this formula, so none was compared.", "In a crystal of molecules, the gap in r²SCAN+rVV10 was typically 35 to 45% narrower than by G₀W₀ in our tests."], "structure": {"cell": {"a": 8.023, "b": 8.79, "c": 9.253, "alpha": 69.87, "beta": 73.8, "gamma": 62.84}, "sites": [["C", "1a", 0, 0, 0], ["C", "1a", 0.0026, 0.1772, 0.1464], ["C", "1a", 0.0646, 0.1174, 0.0113], ["C", "1a", 0.1632, 0.2491, 0.6126], ["C", "1a", 0.1774, 0.5338, 0.4], ["C", "1a", 0.1917, 0.1601, 0.4862], ["C", "1a", 0.2067, 0.1768, 0.8883], ["C", "1a", 0.2422, 0.395, 0.5504], ["C", "1a", 0.2495, 0.6786, 0.3637], ["C", "1a", 0.3532, 0.5504, 0.9191], ["C", "1a", 0.4451, 0.6782, 0.8154], ["C", "1a", 0.4588, 0.3153, 0.5242], ["C", "1a", 0.4642, 0.0459, 0.6979], ["C", "1a", 0.4649, 0.6048, 0.3492], ["C", "1a", 0.4934, 0.3737, 1.0008], ["C", "1a", 0.5004, 0.7562, 0.9096], ["C", "1a", 0.5348, 0.4543, 0.4911], ["C", "1a", 0.5341, 0.7474, 0.3269], ["C", "1a", 0.5875, 0.8904, 0.8172], ["C", "1a", 0.7869, 0.7983, 0.7311], ["C", "1a", 0.8149, 0.004, 0.2547], ["C", "1a", 0.8757, 0.9438, 0.121], ["C", "1a", 0.8799, 0.1202, 0.2678], ["C", "1a", 0.9506, 0.3265, 0.6682], ["H", "1a", 0.0232, 0.5926, 0.4091], ["H", "1a", 0.049, 0.952, 0.896], ["H", "1a", 0.0536, 0.268, 0.1562], ["H", "1a", 0.0917, 0.251, 0.4045], ["H", "1a", 0.1528, 0.3211, 0.8614], ["H", "1a", 0.1618, 0.0416, 0.5382], ["H", "1a", 0.1859, 0.7478, 0.457], ["H", "1a", 0.1962, 0.4658, 0.6413], ["H", "1a", 0.2028, 0.7779, 0.2568], ["H", "1a", 0.2326, 0.4705, 0.3032], ["H", "1a", 0.2399, 0.6139, 1.0046], ["H", "1a", 0.2842, 0.5269, 0.8471], ["H", "1a", 0.3326, 0.1241, 0.4179], ["H", "1a", 0.3327, 0.1289, 0.9414], ["H", "1a", 0.3461, 0.7862, 0.7388], ["H", "1a", 0.3744, 0.824, 0.9838], ["H", "1a", 0.4246, 0.2839, 0.0712], ["H", "1a", 0.4902, -0.0015, 0.5954], ["H", "1a", 0.4775, 0.8024, 0.4286], ["H", "1a", 0.4902, 0.8552, 0.2238], ["H", "1a", 0.5089, 0.2564, 0.4243], ["H", "1a", 0.4896, 0.5065, 0.5938], ["H", "1a", 0.5252, 0.5498, 0.247], ["H", "1a", 0.5637, 0.3877, 0.0781], ["H", "1a", 0.5693, 0.6083, 0.7408], ["H", "1a", 0.6049, 0.3088, 0.9156], ["H", "1a", 0.6003, 0.6518, 0.9869], ["H", "1a", 0.6479, 0.0524, 0.8703], ["H", "1a", 0.6895, 0.3929, 0.4746], ["H", "1a", 0.6887, 0.6928, 0.3147], ["H", "1a", 0.7196, 0.9584, 0.3491], ["H", "1a", 0.8262, 0.8534, 0.1095], ["H", "1a", 0.8371, 0.1639, 0.3736], ["H", "1a", 0.8796, 0.4333, 0.5744], ["H", "1a", 0.8939, 0.2257, 0.6996], ["H", "1a", 0.9144, 0.3808, 0.7676], ["O", "1a", 0.5374, 0.1787, 0.6558], ["O", "1a", 0.6205, 0.949, 0.927], ["N", "1a", 0.2627, 0.1137, 0.7472], ["F", "1a", 0.7823, 0.7523, 0.608], ["F", "1a", 0.8867, 0.9, 0.6778], ["F", "1a", 0.8908, 0.6493, 0.8275]], "relaxed_in": "r²SCAN+rVV10", "before_relaxation": {"source": "a measured one from the Crystallography Open Database", "space_group": "P1", "cell": {"a": 8.22, "b": 9.013, "c": 9.635, "alpha": 68.72, "beta": 74.08, "gamma": 63.6}, "sites": [["C", "1a", 0, 0, 0], ["C", "1a", 0.0022, 0.1765, 0.1304], ["C", "1a", 0.0649, 0.1147, 0.0059], ["C", "1a", 0.1614, 0.2452, 0.6194], ["C", "1a", 0.1736, 0.5284, 0.4132], ["C", "1a", 0.1859, 0.1585, 0.5002], ["C", "1a", 0.2069, 0.1701, 0.8869], ["C", "1a", 0.2407, 0.3887, 0.5569], ["C", "1a", 0.2487, 0.6674, 0.3738], ["C", "1a", 0.3482, 0.5543, 0.9207], ["C", "1a", 0.4388, 0.6808, 0.8197], ["C", "1a", 0.4492, 0.3134, 0.5307], ["C", "1a", 0.4537, 0.0487, 0.703], ["C", "1a", 0.4564, 0.5968, 0.3556], ["C", "1a", 0.477, 0.3866, 0.9978], ["C", "1a", 0.4927, 0.7606, 0.9056], ["C", "1a", 0.5258, 0.4501, 0.4938], ["C", "1a", 0.5281, 0.7364, 0.3269], ["C", "1a", 0.576, 0.8942, 0.8153], ["C", "1a", 0.7658, 0.811, 0.7287], ["C", "1a", 0.8145, 0.0117, 0.2381], ["C", "1a", 0.8744, 0.9494, 0.1157], ["C", "1a", 0.8792, 0.1241, 0.2464], ["C", "1a", 0.9562, 0.3218, 0.6729], ["H", "1a", 0.0407, 0.5798, 0.4273], ["H", "1a", 0.0409, 0.9558, 0.9177], ["H", "1a", 0.0433, 0.2546, 0.1365], ["H", "1a", 0.0982, 0.2341, 0.4313], ["H", "1a", 0.1608, 0.2952, 0.8564], ["H", "1a", 0.1671, 0.0526, 0.5484], ["H", "1a", 0.1995, 0.7255, 0.4523], ["H", "1a", 0.2043, 0.4473, 0.635], ["H", "1a", 0.2073, 0.7522, 0.2808], ["H", "1a", 0.213, 0.4768, 0.331], ["H", "1a", 0.2561, 0.6062, 0.9955], ["H", "1a", 0.2861, 0.5359, 0.8598], ["H", "1a", 0.3076, 0.1347, 0.4464], ["H", "1a", 0.3168, 0.1279, 0.9321], ["H", "1a", 0.3549, 0.7725, 0.7512], ["H", "1a", 0.3841, 0.8141, 0.9697], ["H", "1a", 0.4106, 0.3166, 0.0632], ["H", "1a", 0.4745, 0.0121, 0.6134], ["H", "1a", 0.4828, 0.7842, 0.4108], ["H", "1a", 0.4869, 0.826, 0.2374], ["H", "1a", 0.4897, 0.2642, 0.4458], ["H", "1a", 0.4912, 0.4961, 0.579], ["H", "1a", 0.504, 0.5502, 0.2686], ["H", "1a", 0.5419, 0.4036, 0.056], ["H", "1a", 0.5476, 0.6205, 0.7597], ["H", "1a", 0.5628, 0.3299, 0.9248], ["H", "1a", 0.5796, 0.6677, 0.971], ["H", "1a", 0.6429, 0.0304, 0.8774], ["H", "1a", 0.6586, 0.3979, 0.4763], ["H", "1a", 0.6596, 0.6871, 0.3145], ["H", "1a", 0.7304, 0.978, 0.3154], ["H", "1a", 0.831, 0.8729, 0.1097], ["H", "1a", 0.8403, 0.1653, 0.3304], ["H", "1a", 0.8945, 0.4097, 0.5905], ["H", "1a", 0.9087, 0.2325, 0.7095], ["H", "1a", 0.9365, 0.3711, 0.7521], ["O", "1a", 0.5253, 0.1797, 0.6598], ["O", "1a", 0.6132, 0.9475, 0.9214], ["N", "1a", 0.2583, 0.1112, 0.7508], ["F", "1a", 0.7566, 0.7727, 0.611], ["F", "1a", 0.8637, 0.9102, 0.6777], ["F", "1a", 0.8691, 0.6622, 0.8171]]}}, "values": {"formation_energy_eV_per_atom": -0.273, "energy_above_hull_meV_per_atom": 149, "cohesive_energy_eV_per_atom": 4.55, "band_gap_eV": 4.26, "gap_is_direct": false, "least_direct_gap_eV": 4.3, "density_g_per_cm3": 1.32, "volume_Å3_per_atom": 8.17, "magnetic_order": "none", "covalent_groups_of_non_metals_per_formula_unit": {"C24H36F3NO2": 1}, "dimensions_of_bonding": 0, "is_polar": true, "nearest_neighbours_Å": {"H–O": 0.97, "C–H": 1.08, "C–F": 1.35, "C–C": 1.39, "C–O": 1.42, "C–N": 1.44}, "neighbours": {"C1, C2, C21, C22 and C23": "1 H at 1.08 to 1.09 Å and 2 C at 1.39 to 1.40 Å (C–C–C 120 to 121°)", "C3": "3 C (1 at 1.39, 1 at 1.40 and 1 at 1.51 Å)", "C4": "1 N at 1.51 Å and 3 C (2 at 1.53 and 1 at 1.55 Å)", "C5, C9, C10, C11, C16 and C17": "2 H at 1.09 to 1.10 Å (106 to 107° apart) and 2 C at 1.51 to 1.53 Å (C–C–C 110 to 117°)", "C6, C15, C18 and C24": "3 H at 1.09 Å and 1 C at 1.52 to 1.53 Å", "C7": "2 H at 1.09 and 1.10 Å (105° apart), 1 N at 1.47 Å and 1 C at 1.51 Å (N–C–C 115°)", "C8 and C14": "1 H at 1.10 Å and 3 C at 1.52 to 1.55 Å", "C12": "1 H at 1.10 Å, 1 O at 1.43 Å and 2 C at 1.51 and 1.53 Å", "C13": "1 H at 1.09 Å, 1 O at 1.43 Å, 1 N at 1.44 Å and 1 C at 1.55 Å", "C19": "1 O at 1.42 Å and 3 C (1 at 1.53 and 2 at 1.55 Å)", "C20": "3 F at 1.35 Å and 1 C at 1.55 Å", "H1, H2, H3, H4, H5, H6, H7, H8, H9, H10, H11, H12, H13, H14, H15, H16, H17, H18, H19, H20, H21, H22, H23, H24, H25, H26, H27, H29, H30, H31, H32, H33, H34, H35 and H36": "1 C at 1.08 to 1.10 Å", "H28": "1 O at 0.97 Å, facing 1 O at 2.13 Å (O–H···O 112°)", "O1": "2 C at 1.43 Å (110° apart)", "O2": "1 H at 0.97 Å and 1 C at 1.42 Å", "N": "3 C (1 at 1.44, 1 at 1.47 and 1 at 1.51 Å)", "F1, F2 and F3": "1 C at 1.35 Å"}, "lowest_mixture_of_other_formulas": [{"formula": "CH4", "space_group": "I-43m", "share_of_atoms": 0.492, "formation_energy_eV_per_atom": -0.258, "structure_is_from": "the Materials Project"}, {"formula": "C", "share_of_atoms": 0.265}, {"formula": "NH4HF2", "space_group": "Pmna", "share_of_atoms": 0.121, "formation_energy_eV_per_atom": -1.183, "structure_is_from": "the Materials Project"}, {"formula": "(H3O)F", "space_group": "Pnma", "share_of_atoms": 0.076, "formation_energy_eV_per_atom": -1.363, "structure_is_from": "the Materials Project"}, {"formula": "H2O", "space_group": "R-3", "share_of_atoms": 0.045, "formation_energy_eV_per_atom": -1.067, "structure_is_from": "the Materials Project"}], "energy_above_that_mixture_meV_per_atom": 149}, "measured": ["Measured at 298 K: a = 8.220 Å, b = 9.013 Å, c = 9.635 Å, α = 68.72°, β = 74.08° and γ = 63.60° (Journal of Organic Chemistry, 2006; COD 4021541). The relaxed volume is 8.6% smaller. In the measured cell, the relaxed fractional coordinates put every atom but H within 0.20 Å of its measured place, and every H within 0.40 Å. A measured place of H is often rough, above all where it was found with X-rays, which hardly see H and put it too near the atom that it is bonded to."], "notes_on_the_results": {"notes": ["DFT reaches this structure both by itself and after a learned potential has taken the relaxation's first steps. No distortion of lower symmetry was looked for, except any that an order of spins or orbitals brings, so the crystal may be unstable against one.", "Its volume ends 9% smaller than in the measured structure from which it began. The calculation leaves out thermal and zero-point expansion.", "The strongest bonds, judged by their lengths, form separate C₂₄H₃₆O₂NF₃ groups, and the shortest contact between those is H–H at 2.19 Å. Between atoms other than H it is C–O at 3.05 Å.", "No moments survive from a start with parallel spins.", "The band gap is indirect, from the zone-boundary point k = (0, 0.5, 0.5) to the zone-boundary point k = (0.5, 0.5, 0.5). The least direct gap lies at the zone-boundary point k = (0.5, 0.5, 0.5). Here k is in the reciprocal axes of the conventional cell."]}, "run_times": {"relaxation_and_ground_state": ["The learned potential PET-MAD, first guess at the structure, which DFT may not use (66 atoms): 91 s on 4 vCPUs (AMD EPYC).", "r²SCAN+rVV10 single point, 2 runs (66 atoms, 3×3×3 k-mesh, spin-polarised): 27 to 31 s each on 16 vCPUs (AMD EPYC).", "r²SCAN+rVV10 relaxation, 3 runs (66 atoms): from 25 s (80 k-points, 2 steps) to 67 s (3×3×3 k-mesh, 11 steps) on 16 vCPUs (AMD EPYC), summing to 2.1 min.", "r²SCAN+rVV10 single point with band energies, 3 runs (66 atoms, 3×3×3 k-mesh): from 35 s (bands at 30 k-points) to 50 s (bands at 97 k-points) on 16 vCPUs (AMD EPYC), summing to 2.0 min.", "Together these used 87 vCPU-minutes."]}}